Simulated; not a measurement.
{"series": "Si adatoms on faces of W", "what_changes": "the face", "about": "These values are gathered from the members' own records, and the series may have further members that aren't given here. A pair of members is compared in the methods that have both. The methods disagree on it if two put it in opposite orders, each by more than any stated margin, and it's otherwise too close to tell if one is within that margin. Signs are counted likewise. A percentage is null where the mean size is within the margin. Agreement between methods doesn't show that they're right.", "quantities": [{"quantity": "barrier for hopping, in the easiest direction, in eV", "methods_and_checks": ["Plane-wave PAW in the DFT code. Sites and paths were searched on a learned potential that was corrected to each member's first method, and were converged in every semilocal one, while any hybrid's values are single points. A barrier for hopping is the highest saddle on the lowest route that was found from the adatom's lowest site to a copy of it, less that site's energy. On flat faces, mostly of metals, r²SCAN+rVV10's barriers have a median error of 26% against 87 measurements, which misses our mark of 20%."], "members": [{"member": "W(100)", "note": "Its own record lists a doubt.", "r²SCAN+rVV10": 2.13, "PBEsol": 2.082, "RPBE": 1.908}, {"member": "W(110)", "r²SCAN+rVV10": 0.857, "PBEsol": 0.809, "RPBE": 0.756}, {"member": "W(211)", "note": "Its own record lists a doubt.", "PBEsol": 0.6, "r²SCAN+rVV10": 0.649, "RPBE": 0.572}], "agreement": {"margin": 0.02, "all methods": {"on_each_member's_sign": {"agree": 3, "disagree": 0}, "on_each_pair's_order": {"agree": 3, "disagree": 0}}, "PBEsol against r²SCAN+rVV10": {"on_each_member's_sign": {"agree": 3, "disagree": 0}, "on_each_pair's_order": {"agree": 3, "disagree": 0}, "mean_difference": -0.0483, "mean_absolute_difference_as_percent_of_the_mean_size": 4.0, "mean_absolute_difference_in_changes_between_members_as_percent_of_their_mean_size": 0.1}, "RPBE against r²SCAN+rVV10": {"on_each_member's_sign": {"agree": 3, "disagree": 0}, "on_each_pair's_order": {"agree": 3, "disagree": 0}, "mean_difference": -0.133, "mean_absolute_difference_as_percent_of_the_mean_size": 11.0, "mean_absolute_difference_in_changes_between_members_as_percent_of_their_mean_size": 9.8}}}, {"quantity": "barrier for hopping, in any other direction, in eV", "methods_and_checks": ["Plane-wave PAW in the DFT code. Sites and paths were searched on a learned potential that was corrected to each member's first method, and were converged in every semilocal one, while any hybrid's values are single points. A barrier for hopping is the highest saddle on the lowest route that was found from the adatom's lowest site to a copy of it, less that site's energy. On flat faces, mostly of metals, r²SCAN+rVV10's barriers have a median error of 26% against 87 measurements, which misses our mark of 20%."], "members": [{"member": "W(100)", "note": "Its own record lists a doubt.", "r²SCAN+rVV10": 2.231, "PBEsol": 2.198, "RPBE": 1.981}, {"member": "W(211)", "note": "Its own record lists a doubt.", "PBEsol": 1.863, "r²SCAN+rVV10": 1.862, "RPBE": 1.629}], "agreement": {"margin": 0.02, "all methods": {"on_each_member's_sign": {"agree": 2, "disagree": 0}, "on_each_pair's_order": {"agree": 1, "disagree": 0}}, "PBEsol against r²SCAN+rVV10": {"on_each_member's_sign": {"agree": 2, "disagree": 0}, "on_each_pair's_order": {"agree": 1, "disagree": 0}, "mean_difference": -0.016, "mean_absolute_difference_as_percent_of_the_mean_size": 0.8, "mean_absolute_difference_in_changes_between_members_as_percent_of_their_mean_size": 9.2}, "RPBE against r²SCAN+rVV10": {"on_each_member's_sign": {"agree": 2, "disagree": 0}, "on_each_pair's_order": {"agree": 1, "disagree": 0}, "mean_difference": -0.241, "mean_absolute_difference_as_percent_of_the_mean_size": 11.8, "mean_absolute_difference_in_changes_between_members_as_percent_of_their_mean_size": 4.6}}}, {"quantity": "barrier for exchange with a surface atom, in eV", "methods_and_checks": ["Plane-wave PAW in the DFT code. Sites and paths were searched on a learned potential that was corrected to each member's first method, and were converged in every semilocal one, while any hybrid's values are single points. In an exchange the adatom takes a surface atom's place, and that atom becomes the adatom. On flat faces, mostly of metals, r²SCAN+rVV10's barriers have a median error of 26% against 87 measurements, which misses our mark of 20%."], "members": [{"member": "W(100)", "note": "Its own record lists a doubt.", "r²SCAN+rVV10": 2.442, "PBEsol": 2.195, "RPBE": 2.128}, {"member": "W(211)", "note": "Its own record lists a doubt.", "PBEsol": 2.303, "r²SCAN+rVV10": 2.464, "RPBE": 2.205}], "agreement": {"margin": 0.02, "all methods": {"on_each_member's_sign": {"agree": 2, "disagree": 0}, "on_each_pair's_order": {"agree": 1, "disagree": 0}}, "PBEsol against r²SCAN+rVV10": {"on_each_member's_sign": {"agree": 2, "disagree": 0}, "on_each_pair's_order": {"agree": 1, "disagree": 0}, "mean_difference": -0.204, "mean_absolute_difference_as_percent_of_the_mean_size": 8.3, "mean_absolute_difference_in_changes_between_members_as_percent_of_their_mean_size": 390.9}, "RPBE against r²SCAN+rVV10": {"on_each_member's_sign": {"agree": 2, "disagree": 0}, "on_each_pair's_order": {"agree": 1, "disagree": 0}, "mean_difference": -0.286, "mean_absolute_difference_as_percent_of_the_mean_size": 11.7, "mean_absolute_difference_in_changes_between_members_as_percent_of_their_mean_size": 250.0}}}, {"quantity": "adsorption energy, in eV", "methods_and_checks": ["Plane-wave PAW in the DFT code. Sites and paths were searched on a learned potential that was corrected to each member's first method, and were converged in every semilocal one, while any hybrid's values are single points. An adsorption energy is from the clean slab and the free atom, and is negative where the atom binds. Against 26 measured adsorption energies of metal atoms, nearly all on metals, r²SCAN+rVV10's median error is 26% (0.53 eV; always guessing the measured median gives 15%), and it binds too strongly in 21. That misses our mark of 10%."], "members": [{"member": "W(100)", "note": "Its own record lists a doubt.", "r²SCAN+rVV10": -7.255, "PBEsol": -7.272, "RPBE": -6.365}, {"member": "W(110)", "r²SCAN+rVV10": -6.042, "PBEsol": -6.093, "RPBE": -5.328}, {"member": "W(211)", "note": "Its own record lists a doubt.", "PBEsol": -6.61, "r²SCAN+rVV10": -6.511, "RPBE": -5.723}], "agreement": {"margin": 0.02, "all methods": {"on_each_member's_sign": {"agree": 3, "disagree": 0}, "on_each_pair's_order": {"agree": 3, "disagree": 0}}, "PBEsol against r²SCAN+rVV10": {"on_each_member's_sign": {"agree": 3, "disagree": 0}, "on_each_pair's_order": {"agree": 3, "disagree": 0}, "mean_difference": -0.0557, "mean_absolute_difference_as_percent_of_the_mean_size": 0.8, "mean_absolute_difference_in_changes_between_members_as_percent_of_their_mean_size": 6.8}, "RPBE against r²SCAN+rVV10": {"on_each_member's_sign": {"agree": 3, "disagree": 0}, "on_each_pair's_order": {"agree": 3, "disagree": 0}, "mean_difference": 0.797, "mean_absolute_difference_as_percent_of_the_mean_size": 12.1, "mean_absolute_difference_in_changes_between_members_as_percent_of_their_mean_size": 14.5}}}]}